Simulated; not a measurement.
{"subject": "Diffusion of one Sn adatom on Ru(0001), with a full layer of H in fcc hollows", "series": ["Adatoms on Ru(0001), with a full layer of H in fcc hollows, in which the adatom changes"], "substrate": "The cell has Ru₆₄H₁₆ and one adatom, in 10.79 × 10.79 Å at 120°, and is 22.9 Å high. The slab was cut from the bulk crystal, with 4 atomic layers. The lowest 2 are held at the bulk's places. Its lattice constants are r²SCAN+rVV10's. The clean slab was relaxed in each semilocal method, also from one random shake, which found nothing lower by over 0.02 eV.", "method": {"r²SCAN+rVV10": "Plane-wave PAW in the DFT code, with a cutoff of 510 eV (the middle of a smooth one), 3 × 3 k-points centred on Γ, Gaussian smearing of 0.15 eV extrapolated to zero, and a dipole correction. Sites and saddles were run without spin, unless a test of each found a lower magnetic state. Each site and saddle is converged to 0.03 eV/Å on DFT's own forces, and each saddle's DFT curvature along its path is negative or nearly zero, unless a doubt says otherwise. Forces had an SCF tolerance of 1e-6 eV an atom, which is looser than the default. Each energy had the default, and the program's search for lower electronic states.", "rev-vdW-DF2": "Converged in the same way in the same cell, with a cutoff of 510 eV. Its points began at r²SCAN+rVV10's, and it had no search of its own for other sites or paths.", "RPBE": "Converged in the same way in the same cell, with a cutoff of 510 eV. Its points began at r²SCAN+rVV10's, and it had no search of its own for other sites or paths.", "search": "The learned potential PET-MAD-S v1.6.0, corrected to this case's 22 r²SCAN+rVV10 points, proposed the structures. From 6 unlike places it found 4 sites and traced 3 paths between sites. Exchange with the surface's atoms isn't covered. Every energy here is DFT's, but which sites a saddle joins, and the stability of each point in other directions, rest on that corrected potential. Two uncorrected potentials also relaxed starts on and between the surface's caps, and gave no new low site.", "left_out": "The energies have no zero-point or thermal part, and no spin–orbit coupling. The cell is neutral, and the surface has no defects but those named."}, "known_errors": ["Against 87 measured barriers on flat faces, mostly of metals, r²SCAN+rVV10's median error is 26% (0.08 eV), more often too high than too low, which misses our mark of 20%. Between cases that share an adatom or a substrate and differ by over 0.1 eV, it has the right order in 169 of 186 pairs, with a mean error of 47% of the mean difference. The measurements have errors too, and those of different laboratories sometimes differ severalfold. Only 9 of them aren't on metals (Ge(001), Si(001), TiO2(110), graphene), and there the median error is 31% (0.09 eV), or 26% in PBEsol.", "Against 26 measured adsorption energies of metal atoms, nearly all on metals, r²SCAN+rVV10's median error is 26% (0.53 eV; always guessing the measured median gives 15%), and it binds too strongly in 21. That misses our mark of 10%.", "A harder search from other starts, begun on another potential, was made for 19 random cases of this sort (4 slower ones, on the less symmetric faces above all, had not ended, and may do worse). It changed 1 of 18 barriers by over 0.03 eV (+0.12 eV), and 3 more had a value in only one of the searches. Rearranged structures are only met by chance, and it met one over 0.1 eV below the usual search's lowest in 4 of those cases. In one its lowest site was 0.1 eV (3%) lower.", "Thicker or wider slabs of this sort weren't tried with an adatom."], "meanings": "An adsorption energy is from the clean slab and the free atom, and is negative where the atom binds. A barrier for hopping is the highest saddle on the lowest route that was found from the adatom's lowest site to a copy of it, less that site's energy. A structure counts as rearranged, and not as a site, if an atom of the slab has left its place, or if the adatom lies over 2 Å below where it would touch the slab from above (by covalent radii). Hydrogen isn't counted in that height, and at a site the hydrogens may have turned, and one may have left its atom, by up to 4.2 Å.", "energies_eV": {"barrier for hopping, in the easiest direction": {"r²SCAN+rVV10": 0.67, "rev-vdW-DF2": 0.617, "RPBE": 0.634}, "adsorption energy": {"r²SCAN+rVV10": -3.593, "rev-vdW-DF2": -3.491, "RPBE": -2.79}}, "agreement_between_methods": ["The barrier for hopping spans 0.053 eV among these 3 methods, or 8% of their mean size.", "The adsorption energy spans 0.803 eV among these 3 methods, or 24% of their mean size.", "They agree on the sign of each energy that more than one of them gives."], "rates_per_second": {"about": "At 25, 100, 250 and 400 °C, for crossing one copy of that saddle from the site that its barrier counts from, by transition-state theory with no tunnelling or recrossing. Every method takes r²SCAN+rVV10's prefactors, which treat the adatom alone, on a held slab, as a quantum harmonic oscillator. The prefactors haven't been checked against measurements, and an error of 0.1 eV in a barrier changes a rate 49-fold at 25 °C and 5.6-fold at 400 °C.", "hopping, in the easiest direction": {"prefactor": "3.5e12, 3.5e12, 3.5e12, 3.5e12 (from vibrations of 2.2, 2.2 and 4.7 THz at the site, and 1.4 and 4.8 THz across the saddle)", "r²SCAN+rVV10": "1.7e1, 3.2e3, 1.2e6, 3.4e7", "rev-vdW-DF2": "1.3e2, 1.6e4, 4.0e6, 8.5e7", "RPBE": "6.8e1, 9.7e3, 2.7e6, 6.3e7", "fastest_over_slowest": "7.9, 5.2, 3.2, 2.5"}}, "routes_in_r²SCAN+rVV10": {"barrier for hopping, in the easiest direction": "Routes of this height span the whole plane. On the corrected potential one of them has 4 moves, of 0.4, 1.4, 1.4 and 0.4 Å, and advances by (-2.7, 0.0) Å."}, "sites_and_saddles_in_r²SCAN+rVV10": {"lowest site": {"nearest_neighbours_A": "3 Ru at 2.72", "height_over_the_clean_slab's_outermost_atom_A": 1.25, "most_displaced_atom_of_the_slab": "H, by 1.93 Å, with its neighbours 3 Ru at 1.86, 1 Ru at 2.00, 2 Ru at 2.01 Å", "adatom's_Bader_charge_e": 0.54, "adatom's_Hirshfeld_moment_muB": 0.0, "change_in_the_work_function_eV": -0.24, "atoms_around_the_adatom_A": "Sn 0.00 0.00 0.00; Ru -1.38 0.80 -2.20; Ru 1.38 0.80 -2.20; Ru 0.00 -1.59 -2.21; H 2.68 0.04 -1.21; H 1.31 -2.34 -1.21; H -1.31 -2.34 -1.21; H -2.68 0.04 -1.21; H 1.38 2.30 -1.21; H -1.38 2.30 -1.21; H 0.00 0.00 -3.18; Ru 2.72 -1.57 -2.27; Ru 0.00 3.14 -2.27; Ru -2.72 -1.57 -2.27"}, "saddle of the hop": {"energy_over_the_lowest_site_eV": 0.67, "nearest_neighbours_A": "1 H at 1.94, 2 Ru at 2.84, 2 H at 2.84, 2 H at 3.03, 1 Ru at 3.06", "height_over_the_clean_slab's_outermost_atom_A": 1.4, "most_displaced_atom_of_the_slab": "H, by 0.52 Å", "adatom's_Bader_charge_e": 0.65, "adatom's_Hirshfeld_moment_muB": 0.0, "change_in_the_work_function_eV": -0.46, "adatom's_rough_share_of_the_motion_along_the_path": 0.82, "atoms_around_the_adatom_A": "Sn 0.00 0.00 0.00; H 0.00 -0.28 -1.92; Ru 1.41 0.57 -2.39; Ru -1.41 0.57 -2.39; H -1.38 2.08 -1.37; H 1.38 2.08 -1.37; H 2.69 -0.22 -1.38; H -2.69 -0.22 -1.38; Ru 0.00 -1.89 -2.41; H -1.33 -2.59 -1.37; H 1.33 -2.59 -1.37; Ru 0.00 2.90 -2.43; Ru -2.72 -1.82 -2.43; Ru 2.72 -1.82 -2.43"}, "other site 1": {"energy_over_the_lowest_site_eV": 0.192, "nearest_neighbours_A": "1 H at 2.14, 1 Ru at 2.64, 2 H at 2.75, 2 Ru at 2.86", "height_over_the_clean_slab's_outermost_atom_A": 1.31, "most_displaced_atom_of_the_slab": "H, by 1.37 Å, with its neighbours 2 Ru at 1.78, 2 H at 1.80, 1 Ru at 2.07 Å", "adatom's_Bader_charge_e": 0.59, "adatom's_Hirshfeld_moment_muB": 0.0, "change_in_the_work_function_eV": -0.32, "atoms_around_the_adatom_A": "Sn 0.00 0.00 0.00; H -1.47 -0.86 -1.30; Ru 1.06 0.61 -2.34; H 1.10 2.14 -1.33; H 2.41 -0.13 -1.33; Ru -1.63 0.63 -2.26; Ru -0.27 -1.73 -2.26; H -1.65 2.14 -1.26; H 1.03 -2.51 -1.26; H -3.06 -0.02 -1.30; H -1.54 -2.66 -1.30; Ru -0.29 2.96 -2.34; Ru 2.42 -1.74 -2.34"}, "other site 2": {"energy_over_the_lowest_site_eV": 0.212, "nearest_neighbours_A": "3 H at 2.17, 3 Ru at 2.86", "height_over_the_clean_slab's_outermost_atom_A": 1.39, "most_displaced_atom_of_the_slab": "H, by 0.10 Å", "adatom's_Bader_charge_e": 0.66, "adatom's_Hirshfeld_moment_muB": 0.0, "change_in_the_work_function_eV": -0.4, "atoms_around_the_adatom_A": "Sn 0.00 0.00 0.00; H 0.00 -1.65 -1.41; H 1.43 0.83 -1.41; H -1.43 0.83 -1.41; Ru -1.36 -0.79 -2.39; Ru 0.00 1.58 -2.39; Ru 1.37 -0.79 -2.39; H -2.68 -1.55 -1.37; H 2.68 -1.55 -1.37; H 0.00 3.09 -1.37; Ru 0.00 -3.15 -2.44; Ru -2.73 1.58 -2.44; Ru 2.73 1.58 -2.44"}}, "clean_surface": {"work_function_eV": {"r²SCAN+rVV10": 5.06, "rev-vdW-DF2": 5.17, "RPBE": 4.83}, "top_layer's_d_band_centre_from_the_Fermi_level_eV": {"r²SCAN+rVV10": {"Ru": -1.83}}}, "free_atom": {"moment_muB": {"r²SCAN+rVV10": 2.0, "rev-vdW-DF2": 2.0, "RPBE": 2.0}, "has_fractional_occupations_in": ["rev-vdW-DF2"]}, "run_times": ["r²SCAN+rVV10 relaxation of a clean slab (80 atoms): 441 s on 16 vCPUs (AMD EPYC).", "search for sites and paths on the learned potential PET-MAD-S v1.6.0 (81 atoms): 137 s on 8 vCPUs (AMD EPYC).", "r²SCAN+rVV10 single points that steer the search in the DFT code, 5 runs (81 atoms): 11 to 21 s each on one H100.", "search for sites and paths on the learned potential PET-MAD-S v1.6.0, corrected to the DFT points so far, 4 runs (81 atoms): 130 to 272 s each on 8 vCPUs (AMD EPYC, Intel Xeon).", "r²SCAN+rVV10 points that settle a minimum, and its search for lower states, in the DFT code, 3 runs (81 atoms): 64 to 71 s each on one H100.", "r²SCAN+rVV10 points that settle a saddle, and its search for lower states, in the DFT code (81 atoms): 61 s on one H100.", "search for sites between the caps, on the learned potential PET-MAD-S v1.6.0 (81 atoms): 51 s on 16 vCPUs (AMD EPYC).", "search for sites between the caps, on the learned potential PET-OMat-S v1.0.0 (81 atoms): 29 s on 16 vCPUs (AMD EPYC).", "r²SCAN+rVV10 single point of a clean slab, with the search for lower states, in the DFT code (80 atoms): 426 s on 16 vCPUs (AMD EPYC).", "r²SCAN+rVV10 states of a free atom in the DFT code (1 atoms): 259 s on 8 vCPUs (AMD EPYC).", "r²SCAN+rVV10 single points for the adatom's vibrations in the DFT code, 2 runs (81 atoms): 24 to 26 s each on one H100.", "rev-vdW-DF2 relaxation of a clean slab, 2 runs (80 atoms): 35 to 281 s each on 16 vCPUs (AMD EPYC).", "rev-vdW-DF2 single point of a clean slab, with the search for lower states, in the DFT code (80 atoms): 289 s on 16 vCPUs (AMD EPYC).", "rev-vdW-DF2 states of a free atom in the DFT code (1 atoms): 86 s on 8 vCPUs (AMD EPYC).", "rev-vdW-DF2 points that settle a minimum, and its search for lower states, in the DFT code, 3 runs (81 atoms): 35 to 50 s each on one H100.", "rev-vdW-DF2 points that settle a saddle, and its search for lower states, in the DFT code (81 atoms): 48 s on one H100.", "RPBE relaxation of a clean slab, 2 runs (80 atoms): 30 to 266 s each on 16 vCPUs (AMD EPYC).", "RPBE single point of a clean slab, with the search for lower states, in the DFT code (80 atoms): 233 s on 16 vCPUs (AMD EPYC).", "RPBE states of a free atom in the DFT code (1 atoms): 86 s on 8 vCPUs (AMD EPYC).", "RPBE points that settle a minimum, and its search for lower states, in the DFT code, 3 runs (81 atoms): 36 to 92 s each on one H100.", "RPBE points that settle a saddle, and its search for lower states, in the DFT code (81 atoms): 51 s on one H100."]}